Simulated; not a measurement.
{"formula": "LiRu2Ga3", "space_group": "Cmmm", "property": "optical response and colour of a metal", "method": {"name": "r²SCAN", "program": "dft", "known_error": "In our tests on 21 metals, its reflectance near 633 nm missed the measured one by 4 percentage points in the median, but by 19 to 28 in copper, TiN and AuAl₂, and in an earlier test by 38 in VN."}, "notes": ["The spectrum is that of independent particles, without local fields or spin–orbit coupling. The free electrons' damping isn't calculated, but taken as 0.1 eV. The transitions between bands are smeared by 0.1 eV, and their lifetimes, which would smooth peaks and dips, are left out.", "A reflectance is a flat surface's at normal incidence, and the colour is that of its mirror reflection in daylight. They and ε are means over polarisations. The film is free-standing and has that mean ε, and the sunlight is AM1.5G. The sphere is far smaller than the wavelength, and a value for a range is a mean over photon energy.", "The lowest plasmon is taken as the first energy at which ε₁ rises through zero with an ε₂ under 2, or under 5 if that zero is sharp. The strongest peak of energy loss can lie far higher. Over 8 eV ε₁ often grazes zero, so the plasmon can be many eV wide, and another zero could have counted. Its energy hasn't been tested against measurement."], "structure": {"cell": {"a": 4.208, "b": 12.951, "c": 3.009}, "sites": [["Li", "2a", 0, 0, 0], ["Ru", "4i", 0, 0.3442, 0], ["Ga", "2c", 0.5, 0, 0.5], ["Ga", "4j", 0, 0.177, 0.5]], "relaxed_in": "r²SCAN", "starting_structure": "a calculated one from the Alexandria database"}, "values": {"unscreened_plasma_energy_of_free_electrons_eV": 4.51, "least_unscreened_plasma_energy_over_polarisations_eV": 3.72, "polarisation_of_plasmon_and_onset": "along a", "lowest_plasmon_eV": 19.11, "interband_onset_eV": null, "reflectance_percent": {"450 nm": 41, "550 nm": 49, "633 nm": 49, "650 nm": 49}, "permittivity_at_633_nm": {"ε1": 4.3, "ε2": 18}, "interband_ε2": {"0.5 eV": 41, "0.75 eV": 15, "1 eV": 11, "1.25 eV": 12, "1.5 eV": 13, "2 eV": 17, "3 eV": 9.6, "5 eV": 9.9}, "colour_CIELAB": {"L*": 75, "a*": -2, "b*": 8, "C*": 9}, "sunlight_absorbed_by_an_opaque_piece_percent": 50, "daylight_through_a_10_nm_film_percent": 28, "width_of_hyperbolic_range_eV": 0.0, "absorption_of_a_small_sphere_in_water_um2_per_um3": {"400 to 700 nm": 17, "700 to 1350 nm": 7.4}, "mean_interband_ε2_from_800_to_2500_nm": 15}, "ground_state": {"method": "r²SCAN", "program": "dft", "energy_above_hull_meV_per_atom": 11, "magnetic_order": "none"}, "notes_on_the_results": {"notes": ["The free electrons' plasma energy is 4.51 eV (4.9 along a, 3.7 along b and 4.8 along c). The plasmon is given for light polarised along a, where the crystal conducts best. That polarisation's ε₁ first rises through zero at 1.20 eV, but with an ε₂ of 17 that is too damped to count as a plasmon. The lowest zero that is sharp, or has little loss, is the plasmon at 19.11 eV. By axis, the lowest plasmons are: none under 8 eV (a zero at 1.20 eV is too damped) along a, none under 8 eV (a zero at 1.13 eV is too damped) along b and 1.10 eV along c.", "Up to 8 eV, the mean ε₂ of the transitions between bands has local peaks of 19 at 1.8 eV and 13 at 6.4 eV. For light polarised along a, the ε₂ of the transitions between bands is already over 1 at 0.3 eV, the lowest energy that is looked at, so no onset is given. A clear window, in which it stays under 1 just above the plasmon, is looked for only where the plasmon lies under 5 eV.", "At 633 nm, by axis, ε is −1.0 + 16i along a, 6.4 + 16i along b and 7.7 + 21i along c. Depending on the polarisation, it reflects 51% along a, 45% along b and 50% along c, a contrast of 6 points.", "Between 0.5 and 5 eV, a small sphere of it in water absorbs with its most prominent peak at 1.04 eV, where its cross-section for each volume is 12 μm² per μm³ and ε is −2.9 + 4.8i for the polarisation that absorbs most. By 5 eV that cross-section has risen further, to 31. The sphere's plasmon needs ε₁ near −3.5 and a small ε₂.", "From 1.84 eV to 2.75 eV, ε₁ is negative for one polarisation and positive for another, and that is the widest of several such stretches. But to count as hyperbolic it has to be larger in size than ε₂ in both, and no such range is 0.05 eV wide. Within that stretch it comes nearest at 2.20 eV, where ε is −2.1 + 12i along a, 6.1 + 16i along b and 5.1 + 21i along c."]}, "run_times": {"this_property": ["r²SCAN single point with independent-particle optics (6 atoms, 704 k-points, 352-point k-mesh for the optics, 75 bands, k·p interpolation between the k-points): 30 s on 4 vCPUs (AMD EPYC)."]}}